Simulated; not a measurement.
{"material": "amorphous SiO₂/largely crystalline HfO₂ with an oxide layer of 50% P and 50% Y", "family": "dipole layers between amorphous silica and largely crystalline hafnia", "design": {"dopant": "P", "codopant": "Y", "share": 50}, "added_cations_1e14_per_cm2": {"P": 3.63, "Y": 3.63}, "method": "Learned potentials made this structure. NEP89 quenched the two films, and PET-MAD relaxed them, and then, with every mass set to 25 u, melted the middle of the stack at 5000 K, held it at 3200 K for 4.5 ps, cooled it to 1400 K in 9 ps and then to 100 K, and relaxed it. r²SCAN at 500 eV (PAW, Γ point, dipole correction) then relaxed it for up to 12 steps, towards 0.12 eV/Å. Atoms tagged 0 stayed where the potentials put them, and those tagged 2 moved as one body. A threshold shift is the vacuum step of a blank, which is the same stack with a layer of HfO₂, less this stack's. In trials with P alone, no chain of bonds joined the silica to the hafnia in 3 of 16 cells. The shift of such a cell is that of two separate faces with the oxide between them, and not of a bonded gate stack.", "check_against_measurements": "This method missed its check: for six elements, differences between mean shifts were 0.32 V off, where 0.25 was allowed and predicting no change gives 0.44. That supports a large change's direction, and not its size. The other quantities are unchecked. No measured shift was compared for P. Measured with Y alone, in other stacks: −0.14 V for 0.1 nm of its oxide, and −0.22 V for 0.7 nm (Zheng et al., IEEE Transactions on Electron Devices, 2022).", "limits": "There is no silicon channel, gate metal or fixed charge, and the layer was put at the interface by hand. The potentials have no explicit long-range electrostatics. PET-MAD's energies favour large dipoles more than r²SCAN's do, so it probably exaggerates differences between layers. The slab's free faces can set its gap.", "note": "This is one small glass. Its step scatters by about 0.8 V from glass to glass, so only the mean of many is a prediction. A state's shares are as the DFT code divides it among the atoms, and another division would give other shares.", "caution": "Some of these results are doubtful; see the notes after them.", "zero_of_the_shifts": "The blank only adds HfO₂ to HfO₂, which should shift nothing, yet its vacuum step lies 0.26 ± 0.05 V from that of the stack with no layer, for an unknown cause. So the zero of these shifts is unsure by about that much, and those from the blank were mostly more negative than the measured ones.", "threshold_shift_of_all_cells_V": {"mean": -0.352, "standard_error": 0.103, "cells": 126, "mean_from_the_stack_with_no_layer": -0.091}, "r2SCAN": {"vacuum_step_hafnia_less_silica_eV": -0.768, "slab_gap_eV": 4.18, "highest_filled_state_shares": {"O": 0.94, "Si": 0.0, "Hf": 0.01, "P": 0.04, "Y": 0.01}, "lowest_empty_state_shares": {"O": 0.4, "Si": 0.0, "Hf": 0.6, "P": 0.0, "Y": 0.0}, "threshold_shift_V": -0.647, "largest_force_left_eV_per_angstrom": 0.09, "dopants": {"P": {"effective_coordination_number": 3.94, "oxygen_bond_angstrom": 1.544, "share_of_its_oxygens_on_Si": 0.06, "share_of_its_oxygens_on_Hf": 0.62}, "Y": {"effective_coordination_number": 4.8, "oxygen_bond_angstrom": 2.227, "share_of_its_oxygens_on_Si": 0.22, "share_of_its_oxygens_on_Hf": 0.56}}, "Si_O_Si_bridges": 46, "oxygens_on_one_Si": 4, "O_O_bonds": 0}, "structure_from_the_learned_potentials": {"cell_angstrom": [10.5, 10.5, 30.0], "elements": "O O O O O Si Si O Si Si Si O Si Si O O O Si O Si Si O O Si Si Si O O O O O Si O O O O O O O O Si O O O Si O O O O O O O O Si O O O Si Si O Si Si Si O Si O Si O O O O O Hf O O O Hf O Hf O O O O O O O Hf O O O Hf Hf O O O O Hf O O O O O O Hf Hf O Hf O Hf O O Hf O O Hf Hf O O Hf O Hf O Hf O Hf O Hf O O Hf O Hf O O Hf O O O O O O O Hf Hf O O P Y O O O O O O O Y P Y P O O O O P Y O O O", "tags": "101011000000111100101101001100010011001110100001010111001011010010110110211222221212112212212221212111111112222111222112211211122212121221211211111111111111111111111111", "positions_angstrom": [[9.502, 7.356, 10.691], [6.463, 9.793, 5.372], [7.996, 5.761, 12.423], [7.145, 3.904, 5.753], [5.139, 5.561, 12.18], [9.34, 0.751, 9.139], [5.062, 9.721, 6.21], [4.737, 3.018, 6.296], [2.286, 0.317, 6.289], [1.471, 7.931, 7.558], [6.609, 5.971, 8.645], [3.157, 4.156, 8.026], [2.015, 5.835, 13.673], [8.554, 6.04, 10.862], [1.133, 8.008, 9.136], [2.853, 4.608, 12.971], [5.326, 6.929, 8.27], [5.747, 4.28, 6.487], [2.505, 7.146, 12.868], [3.699, 2.698, 7.486], [0.136, 8.522, 10.299], [4.534, 3.362, 11.102], [3.79, 0.089, 5.653], [3.834, 4.716, 11.681], [8.681, 3.822, 6.321], [6.807, 9.943, 8.639], [9.876, 9.908, 9.896], [3.978, 8.397, 11.095], [4.597, 8.189, 6.1], [6.177, 4.528, 8.038], [0.676, 4.201, 8.664], [3.836, 2.188, 10.208], [8.748, 3.639, 7.94], [8.982, 10.395, 5.433], [0.442, 5.558, 13.689], [7.067, 6.063, 10.174], [1.889, 9.407, 7.001], [8.011, 6.479, 7.924], [9.761, 2.156, 9.855], [7.7, 0.713, 9.134], [2.174, 4.174, 9.314], [4.516, 2.015, 8.704], [2.566, 4.107, 16.42], [9.978, 0.842, 7.649], [9.97, 1.032, 6.033], [5.452, 10.163, 7.749], [8.366, 7.775, 5.61], [2.296, 2.691, 9.984], [2.732, 6.909, 7.306], [1.179, 8.835, 11.491], [0.962, 0.732, 5.425], [3.063, 9.785, 13.06], [4.368, 1.442, 13.822], [2.66, 8.54, 12.1], [9.45, 2.54, 5.674], [2.49, 1.681, 7.163], [6.401, 7.802, 12.18], [7.912, 9.303, 5.951], [5.542, 8.863, 11.32], [6.348, 9.104, 9.938], [9.066, 6.73, 6.665], [6.414, 6.333, 12.817], [4.341, 6.862, 6.961], [4.889, 5.607, 6.056], [4.174, 0.423, 12.634], [9.337, 5.275, 5.983], [9.74, 3.652, 9.217], [3.747, 0.888, 11.12], [0.046, 7.358, 6.995], [2.818, 5.208, 10.429], [9.295, 4.691, 10.387], [7.828, 9.237, 7.584], [9.608, 9.393, 23.088], [1.431, 1.379, 19.383], [2.515, 9.163, 18.662], [0.221, 0.643, 22.809], [6.94, 7.642, 24.179], [5.788, 2.392, 24.618], [4.349, 2.391, 23.099], [2.98, 9.384, 24.561], [6.598, 0.679, 18.738], [0.536, 5.893, 24.624], [4.766, 2.306, 17.266], [5.789, 5.896, 24.618], [3.895, 2.504, 20.953], [4.113, 0.669, 19.236], [6.94, 4.143, 24.184], [2.979, 5.887, 24.572], [6.707, 9.42, 20.859], [0.222, 4.141, 22.812], [9.605, 2.393, 23.091], [2.836, 7.766, 20.456], [2.943, 0.641, 22.613], [5.468, 4.141, 22.803], [2.98, 2.383, 24.577], [2.565, 6.159, 15.175], [9.607, 5.893, 23.087], [9.406, 2.319, 20.951], [0.536, 2.39, 24.628], [9.524, 0.411, 15.856], [2.286, 8.453, 16.201], [1.608, 6.12, 20.408], [1.216, 3.84, 19.298], [2.594, 0.308, 20.563], [5.257, 5.706, 18.962], [6.59, 9.995, 15.85], [7.948, 0.562, 20.529], [5.47, 7.639, 22.793], [4.351, 5.889, 23.098], [2.946, 7.629, 22.613], [8.227, 2.396, 24.556], [8.062, 7.841, 20.41], [9.172, 0.56, 18.875], [4.12, 5.789, 20.891], [1.688, 7.638, 24.198], [1.687, 4.138, 24.204], [8.196, 4.143, 22.599], [6.901, 6.371, 17.434], [7.994, 10.304, 17.236], [8.196, 0.647, 22.599], [6.937, 0.643, 24.182], [6.533, 6.358, 14.415], [5.366, 9.502, 19.297], [8.227, 9.393, 24.549], [0.156, 5.613, 19.128], [3.917, 4.075, 18.945], [2.786, 4.268, 20.572], [2.944, 4.13, 22.62], [0.537, 9.39, 24.625], [4.353, 9.389, 23.09], [6.469, 4.074, 18.951], [1.689, 0.639, 24.2], [7.217, 8.762, 18.553], [0.224, 7.643, 22.804], [7.843, 4.27, 20.465], [5.788, 9.393, 24.612], [8.228, 5.896, 24.551], [9.213, 4.143, 18.979], [8.198, 7.64, 22.597], [9.246, 9.365, 20.971], [9.398, 5.932, 20.873], [5.466, 0.643, 22.797], [5.355, 2.361, 19.244], [10.187, 2.291, 19.096], [4.124, 6.068, 17.074], [9.154, 7.06, 18.547], [9.398, 1.934, 16.084], [5.939, 7.835, 16.016], [9.36, 2.875, 14.874], [9.16, 5.735, 16.465], [6.841, 6.116, 20.333], [1.589, 6.067, 17.595], [4.609, 7.616, 19.225], [4.512, 9.291, 17.122], [8.072, 1.992, 16.883], [4.871, 0.825, 15.806], [2.885, 9.377, 17.164], [2.553, 2.387, 17.64], [8.384, 6.823, 17.201], [1.567, 9.192, 20.944], [8.31, 8.102, 16.351], [4.128, 9.37, 21.004], [5.58, 10.151, 12.301], [2.702, 5.604, 16.621], [9.098, 4.991, 14.424], [6.858, 2.355, 20.712], [0.096, 2.386, 17.011], [2.733, 0.384, 16.726]]}, "structure_after_r2SCAN": {"cell_angstrom": [10.5, 10.5, 30.0], "elements": "O O O O O Si Si O Si Si Si O Si Si O O O Si O Si Si O O Si Si Si O O O O O Si O O O O O O O O Si O O O Si O O O O O O O O Si O O O Si Si O Si Si Si O Si O Si O O O O O Hf O O O Hf O Hf O O O O O O O Hf O O O Hf Hf O O O O Hf O O O O O O Hf Hf O Hf O Hf O O Hf O O Hf Hf O O Hf O Hf O Hf O Hf O Hf O O Hf O Hf O O Hf O O O O O O O Hf Hf O O P Y O O O O O O O Y P Y P O O O O P Y O O O", "tags": "101011000000111100101101001100010011001110100001010111001011010010110110211222221212112212212221212111111112222111222112211211122212121221211211111111111111111111111111", "positions_angstrom": [[9.51, 7.364, 10.695], [6.463, 9.793, 5.372], [7.986, 5.757, 12.407], [7.145, 3.904, 5.753], [5.149, 5.546, 12.067], [9.336, 0.754, 9.141], [5.062, 9.721, 6.21], [4.737, 3.018, 6.296], [2.286, 0.317, 6.289], [1.471, 7.931, 7.558], [6.609, 5.971, 8.645], [3.157, 4.156, 8.026], [2.015, 5.77, 13.595], [8.56, 6.05, 10.858], [1.128, 8.017, 9.13], [2.889, 4.547, 12.944], [5.326, 6.929, 8.27], [5.747, 4.28, 6.487], [2.494, 7.072, 12.766], [3.699, 2.698, 7.486], [0.138, 8.532, 10.299], [4.527, 3.308, 11.088], [3.79, 0.089, 5.653], [3.846, 4.676, 11.646], [8.681, 3.822, 6.321], [6.807, 9.943, 8.639], [9.873, 9.912, 9.888], [3.982, 8.373, 11.047], [4.597, 8.189, 6.1], [6.177, 4.528, 8.038], [0.676, 4.201, 8.664], [3.814, 2.15, 10.199], [8.748, 3.639, 7.94], [8.982, 10.395, 5.433], [0.449, 5.449, 13.58], [7.081, 6.074, 10.162], [1.889, 9.407, 7.001], [8.011, 6.479, 7.924], [9.758, 2.16, 9.853], [7.696, 0.719, 9.124], [2.17, 4.159, 9.308], [4.516, 2.015, 8.704], [2.509, 4.052, 16.273], [9.978, 0.842, 7.649], [9.97, 1.032, 6.033], [5.452, 10.163, 7.749], [8.366, 7.775, 5.61], [2.286, 2.671, 9.955], [2.732, 6.909, 7.306], [1.192, 8.85, 11.474], [0.962, 0.732, 5.425], [3.104, 9.702, 13.051], [4.335, 1.413, 13.77], [2.668, 8.494, 12.06], [9.45, 2.54, 5.674], [2.49, 1.681, 7.163], [6.391, 7.79, 12.163], [7.912, 9.303, 5.951], [5.542, 8.845, 11.29], [6.369, 9.075, 9.917], [9.066, 6.73, 6.665], [6.388, 6.31, 12.772], [4.341, 6.862, 6.961], [4.889, 5.607, 6.056], [4.156, 0.386, 12.595], [9.337, 5.275, 5.983], [9.74, 3.655, 9.216], [3.683, 0.84, 11.09], [0.046, 7.358, 6.995], [2.821, 5.182, 10.414], [9.297, 4.7, 10.378], [7.828, 9.237, 7.584], [9.561, 9.277, 22.957], [1.416, 1.297, 19.252], [2.487, 9.088, 18.546], [0.174, 0.527, 22.678], [6.892, 7.526, 24.048], [5.741, 2.277, 24.487], [4.301, 2.275, 22.968], [2.933, 9.268, 24.43], [6.563, 0.55, 18.598], [0.489, 5.777, 24.493], [4.734, 2.226, 17.156], [5.741, 5.78, 24.487], [3.858, 2.391, 20.822], [4.083, 0.564, 19.105], [6.893, 4.027, 24.053], [2.932, 5.772, 24.441], [6.658, 9.307, 20.722], [0.174, 4.025, 22.681], [9.558, 2.277, 22.96], [2.781, 7.669, 20.331], [2.896, 0.525, 22.482], [5.421, 4.025, 22.671], [2.932, 2.267, 24.446], [2.551, 6.142, 15.086], [9.56, 5.777, 22.956], [9.377, 2.201, 20.82], [0.489, 2.274, 24.497], [9.521, 0.251, 15.731], [2.155, 8.427, 16.088], [1.581, 6.007, 20.278], [1.176, 3.737, 19.161], [2.562, 0.207, 20.427], [5.216, 5.589, 18.865], [6.547, 9.841, 15.758], [7.912, 0.439, 20.395], [5.422, 7.523, 22.662], [4.304, 5.773, 22.967], [2.899, 7.513, 22.482], [8.18, 2.281, 24.425], [8.005, 7.724, 20.28], [9.123, 0.462, 18.732], [4.087, 5.668, 20.768], [1.641, 7.522, 24.066], [1.639, 4.022, 24.073], [8.149, 4.027, 22.468], [6.87, 6.227, 17.336], [7.976, 10.144, 17.1], [8.149, 0.531, 22.468], [6.89, 0.528, 24.051], [6.412, 6.288, 14.362], [5.31, 9.391, 19.16], [8.18, 9.278, 24.418], [0.119, 5.494, 19.014], [3.866, 3.963, 18.82], [2.748, 4.158, 20.446], [2.896, 4.015, 22.489], [0.49, 9.275, 24.494], [4.306, 9.273, 22.959], [6.429, 3.962, 18.849], [1.641, 0.523, 24.069], [7.167, 8.628, 18.418], [0.177, 7.528, 22.672], [7.819, 4.148, 20.337], [5.741, 9.277, 24.48], [8.181, 5.781, 24.42], [9.175, 4.018, 18.846], [8.151, 7.525, 22.465], [9.2, 9.246, 20.825], [9.365, 5.798, 20.747], [5.419, 0.527, 22.666], [5.327, 2.243, 19.127], [10.163, 2.172, 18.972], [4.09, 5.978, 16.974], [9.116, 6.915, 18.409], [9.347, 1.771, 15.931], [5.872, 7.704, 15.97], [9.343, 2.699, 14.708], [9.094, 5.575, 16.326], [6.808, 6.002, 20.221], [1.552, 6.0, 17.483], [4.567, 7.502, 19.098], [4.436, 9.186, 16.984], [7.981, 1.813, 16.657], [4.878, 0.732, 15.727], [2.819, 9.316, 17.039], [2.527, 2.336, 17.504], [8.343, 6.672, 17.071], [1.528, 9.096, 20.821], [8.272, 7.948, 16.228], [4.083, 9.263, 20.869], [5.575, 10.158, 12.229], [2.664, 5.54, 16.514], [9.126, 4.817, 14.308], [6.828, 2.231, 20.583], [0.004, 2.267, 16.882], [2.714, 0.326, 16.613]]}, "notes_on_the_results": {"known_limit": "The melt's height was fixed by an assumed volume for each oxide, mostly near its crystal's, so the added thickness largely repeats that input, and says little about which volumes suit a glass. Also, the blank's own HfO₂ opens about two Si–O–Si bridges a cell, and leaves about four more oxygens on one Si, so a gain in bridges against the blank needn't mean that a layer makes any. "}, "run_times": ["melt and quench of 2 cells with the learned potential PET-MAD, 64 runs (168 atoms): 2,067 to 4,628 s each on 4 vCPUs (AMD EPYC, Intel Xeon).", "r²SCAN relaxation, 128 runs (168 atoms): 126 to 1,154 s each on 16 vCPUs (AMD EPYC, Intel Xeon).", "HSE06 single point, 4 runs (168 atoms): 426 to 1,003 s each on 16 vCPUs (AMD EPYC, Intel Xeon)."]}